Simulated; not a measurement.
{"formula": "Sr2MnRh3Sn4", "space_group": "P-4m2", "property": "relaxed structure and formation energy", "method": {"name": "r²SCAN", "program": "dft", "known_error": "On magnetic metals in our tests, it missed measured formation enthalpies by 0.08 eV per atom and volumes by 2% on average. Its competing phases and elements may have used any of our builds. Put on one zero, their energies agreed within 0.13 meV per atom in nine of ten, but about one magnetic run in fifty ended in another state."}, "notes": ["A learned potential took the relaxation's first steps, and DFT finished it. No distortion of lower symmetry was looked for, except any that an order of spins or orbitals brings, so the crystal may be unstable against one.", "The values with spin–orbit coupling rest on a further run, with no atom moved and the spins started along c. All the others leave it out.", "The hull is built from a list of measured and predicted phases of these elements, in the same method. Most of those were relaxed by a learned potential and then loosely by DFT, which in a few left the potential's cell as it was.", "In our tests the cohesive energies of 22 transition metals missed by 0.4 eV per atom on average, and a compound carries its elements' errors in proportion.", "The states at the Fermi level are averaged over about 0.1 eV.", "A label such as Rh1 counts that element's sites, in the structure's order.", "Our list of phases has no other structure of this formula, so none was compared.", "r²SCAN puts grey tin, the reference for Sn, about 0.1 eV per atom too far below white tin, the metal (against the real difference in Mehl et al., arXiv:2010.07168). So a metal's formation energy can be about 0.1 eV too high for each Sn atom, as our fit to measured intermetallics also finds, with a wide scatter. That changes its energy above the hull only where elemental Sn is a competing phase.", "A non-collinear magnetic order, of which none was calculated, may be lower.", "r²SCAN can give a metal moments that are too large, or that the real one lacks, and can choose the wrong order."], "caution": "Some of these results are doubtful; see the notes after them.", "values": {"formation_energy_eV_per_atom": -0.565, "energy_above_hull_meV_per_atom": 107, "cohesive_energy_eV_per_atom": 4.18, "band_gap_eV": 0.0, "states_at_fermi_level_per_eV_per_atom": 0.66, "unenhanced_sommerfeld_coefficient_mJ_per_K2_per_mol_of_atoms": 1.56, "density_g_per_cm3": 7.41, "volume_Å3_per_atom": 22.73, "magnetic_order": "antiferromagnetic", "kind_of_order_is_decided_in_this_method": true, "net_moment_μB_per_formula_unit": 0.0, "formation_energy_with_spin_orbit_eV_per_atom": -0.563, "band_gap_with_spin_orbit_eV": 0.0, "states_at_fermi_level_with_spin_orbit_per_eV_per_atom": 0.66, "dimensions_of_bonding": 3, "is_polar": false, "nearest_neighbours_Å": {"Rh–Sn": 2.66, "Mn–Sn": 2.71, "Sr–Sn": 3.45}, "neighbours": {"Sr": "8 Sn (4 at 3.45 and 4 at 3.58 Å), 6 Rh (4 at 3.49 and 2 at 3.57 Å) and 2 Mn at 3.57 Å [1 more Sn at 4.25 Å]", "Mn": "4 Sn at 2.71 Å, 4 Rh at 3.20 Å and 4 Sr at 3.57 Å", "Rh1": "4 Sn at 2.71 Å, 4 Mn at 3.20 Å and 4 Sr at 3.57 Å", "Rh2": "5 Sn at 2.66 Å and 4 Sr at 3.49 Å", "Sn1 and Sn2": "4 Rh at 2.66 Å, 4 Sn at 3.20 Å and 4 Sr at 3.58 Å [distorted cuboctahedron]", "Sn3": "3 Rh (1 at 2.66 and 2 at 2.71 Å), 2 Mn at 2.71 Å and 4 Sr at 3.45 Å"}, "lowest_mixture_of_other_formulas": [{"formula": "Rh2MnSn", "space_group": "Fm-3m", "share_of_atoms": 0.4, "formation_energy_eV_per_atom": -0.597, "structure_is_from": "the Materials Project"}, {"formula": "SrRhSn2", "space_group": "Cmcm", "share_of_atoms": 0.4, "formation_energy_eV_per_atom": -0.685, "structure_is_by_analogy": true}, {"formula": "SrSn", "space_group": "Cmcm", "share_of_atoms": 0.2, "formation_energy_eV_per_atom": -0.795, "structure_is_from": "the Materials Project"}], "energy_above_that_mixture_meV_per_atom": 107}, "structure": {"cell": {"a": 4.531, "c": 11.074}, "sites": [["Sr", "2g", 0, 0.5, 0.2497], ["Mn", "1a", 0, 0, 0], ["Rh", "1b", 0.5, 0.5, 0], ["Rh", "2g", 0, 0.5, 0.6254], ["Sn", "1c", 0.5, 0.5, 0.5], ["Sn", "1d", 0, 0, 0.5], ["Sn", "2g", 0, 0.5, 0.8658]], "relaxed_in": "r²SCAN", "before_relaxation": {"source": "a calculated one from the Alexandria database", "space_group": "P-4m2", "cell": {"a": 4.582, "c": 10.958}, "sites": [["Sr", "2g", 0, 0.5, 0.2459], ["Mn", "1a", 0, 0, 0], ["Rh", "1b", 0.5, 0.5, 0], ["Rh", "2g", 0, 0.5, 0.6267], ["Sn", "1c", 0.5, 0.5, 0.5], ["Sn", "1d", 0, 0, 0.5], ["Sn", "2g", 0, 0.5, 0.8709]]}}, "notes_on_the_results": {"notes": ["The formation energy is relative to fcc Sr (ferromagnetic in r²SCAN, unlike the real metal; the moments lower that metal by about 8 meV per Sr atom), antiferromagnetic δ-Mn (lower in r²SCAN than its usual form), fcc Rh and grey Sn.", "In its magnetic order, a distortion strains the crystal by up to 0.3% and shifts atoms by up to 0.01 Å, which is averaged out in the structure that is given."]}, "run_times": {"relaxation_and_ground_state": ["The learned potential PET-OMat, first guess at the structure, which DFT may not use (10 atoms): 18 s on 4 vCPUs (AMD EPYC).", "r²SCAN single point, 5 runs (10 atoms, spin-polarised): from 38 s (196 k-points, light settings) to 97 s (256 k-points, light settings) on 4 vCPUs (Intel Xeon), summing to 4.2 min.", "r²SCAN single point, 10 runs (spin-polarised): from 19 s (20 atoms, 98 k-points, light settings) to 2.5 min (20 atoms, 256 k-points) on 16 vCPUs, summing to 9.3 min.", "r²SCAN relaxation, 2 runs (spin-polarised, 5 steps): 27 s (10 atoms, 192 k-points) and 1.8 min (20 atoms, 80 k-points) on 16 vCPUs (Intel Xeon).", "r²SCAN single point with band energies (20 atoms, 256 k-points, bands at 122 k-points, spin-polarised): 4.8 min on 16 vCPUs (Intel Xeon).", "r²SCAN single point with density of states (20 atoms, 56 k-points, 448-point k-mesh for the density of states, spin-polarised): 74 s on 16 vCPUs (Intel Xeon).", "r²SCAN+SOC single point with density of states (20 atoms, 56 k-points, 448-point k-mesh for the density of states): 5.7 min on 16 vCPUs (Intel Xeon).", "Together these used 6.5 vCPU-hours."]}}